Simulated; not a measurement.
{"formula": "In14SnBi", "space_group": "P4/mmm", "property": "orbital make-up of the electronic states", "method": {"name": "r²SCAN, with Löwdin's projections of the states", "program": "our DFT code", "known_error": "In our tests on 61 crystals, our DFT code and VASP agreed within 0.05 eV on a centre and 1 point on a share nine times in ten, but another choice of orbitals often changes a share by 10 to 60% of itself, and typically moves a centre by 0.1 eV, or by 0.3 for an early metal's d and 0.7 for a metal's p."}, "notes": ["Our DFT code projects the states on free atoms' orbitals, made orthogonal by Löwdin's method, and our own script averages over energy, so counts and shares are approximate.", "A shell's centre is the mean energy of the middle 80% of its filled states, over all its element's atoms, and its marks are the means around their 10% and 90% points. Its count includes its share of the bonds, so a formally empty shell has one too.", "Energies are from the Fermi level, and states are counted down to −17 eV. A shell may have gaps between its marks, so its centre is a mean and needn't be a level. Weight in a distant band can pull a mark far out, and the centre too.", "Densities of states are of both spins, and are converged to about 5%, except beside narrow peaks and in dips. Those at the Fermi level are averaged over about 0.1 eV, so beside a steep edge they take in its tail.", "The rest of the states lies in shells that aren't named, such as most elements' outer s, or in no orbital, as between the atoms.", "These states are calculated without spin–orbit coupling, which would split Bi 6p, In 5p and Sn 5p.", "The remaining notes are on the crystal's structure and ground state.", "r²SCAN puts grey tin, the reference for Sn, about 0.1 eV per atom too far below white tin, the metal (against the real difference in Mehl et al., arXiv:2010.07168). So a metal's formation energy can be about 0.1 eV too high for each Sn atom, as our fit to measured intermetallics also finds, with a wide scatter. That changes its energy above the hull only where elemental Sn is a competing phase."], "values": {"filled_shells": {"In 5s": {"electrons_per_atom": 1.3, "centre_eV": -4.45, "lower_mark_eV": -8.2, "upper_mark_eV": -1.0}, "In 5p": {"electrons_per_atom": 1.7, "centre_eV": -3.64, "lower_mark_eV": null, "upper_mark_eV": -0.6}, "Sn 5s": {"electrons_per_atom": 1.6, "centre_eV": -6.54, "lower_mark_eV": -9.1, "upper_mark_eV": -2.1}, "Sn 5p": {"electrons_per_atom": 2.3, "centre_eV": -3.01, "lower_mark_eV": -6.9, "upper_mark_eV": -0.5}, "Bi 6s": {"electrons_per_atom": 1.8, "centre_eV": -10.64, "lower_mark_eV": -11.7, "upper_mark_eV": -4.1}, "Bi 6p": {"electrons_per_atom": 3.0, "centre_eV": -2.94, "lower_mark_eV": -6.7, "upper_mark_eV": -0.6}}, "states_at_the_fermi_level_per_eV_per_atom": 0.44, "mean_states_per_eV_per_atom_in_ranges_from_the_fermi_level": {"−1.5 to 0 eV": 0.45, "−0.3 to 0 eV": 0.44, "0 to 0.3 eV": 0.44, "0 to 1.5 eV": 0.47}, "shares_at_the_fermi_level_percent": {"In 5p": 54, "In 5s": 28, "Bi 6p": 7, "Sn 5p": 6, "Sn 5s": 1, "Bi 6s": 1, "the rest": 3}, "states_at_the_fermi_level_per_eV_per_atom_of_its_element": {"In 5s": 0.14, "In 5p": 0.27, "Sn 5s": 0.083, "Sn 5p": 0.44, "Bi 6s": 0.036, "Bi 6p": 0.47}}, "structure": {"cell": {"a": 6.503, "c": 10.17}, "sites": [["In", "1a", 0, 0, 0], ["In", "1c", 0.5, 0.5, 0], ["In", "2e", 0, 0.5, 0.5], ["In", "2f", 0, 0.5, 0], ["In", "8r", 0.2485, 0.2485, 0.2462], ["Sn", "1b", 0, 0, 0.5], ["Bi", "1d", 0.5, 0.5, 0.5]], "relaxed_in": "r²SCAN", "starting_structure": "a calculated one from the Alexandria database"}, "ground_state": {"method": "r²SCAN", "program": "our DFT code", "energy_above_hull_meV_per_atom": 54, "magnetic_order": "none"}, "notes_on_the_results": {"notes": ["Part of In 5p lies far down, among the s bands, which pull its lower mark down to −8.3 eV, so that isn't given as a value.", "Within 1.5 eV of the Fermi level the density of states, per eV and atom and averaged over about 0.1 eV, is highest (0.52) at +0.60 eV. Within 1.5 eV of the Fermi level it is lowest (0.43) at −0.25 eV."]}, "run_times": {"this_property": ["Our DFT code, r²SCAN single point with density of states (16 atoms, 144 k-points, 700-point k-mesh for the density of states): 30 s on 16 vCPUs (AMD EPYC)."]}}